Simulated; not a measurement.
{"formula": "CaAuAl6", "space_group": "P4/mmm", "property": "relaxed structure and formation energy", "method": {"name": "r²SCAN", "program": "our DFT code", "known_error": "On alloys and other crystals with few anions or none in our tests, it missed measured formation enthalpies by 0.05 eV per atom and volumes by 1.5% on average. Its competing phases and elements may have used any of our builds. Put on one zero, their energies agreed within 0.13 meV per atom in nine of ten, but about one magnetic run in fifty ended in another state."}, "notes": ["A learned potential took the relaxation's first steps, and DFT finished it. No distortion of lower symmetry was looked for, except any that an order of spins or orbitals brings, so the crystal may be unstable against one.", "The values with spin–orbit coupling rest on a further run, with no atom moved. All the others leave it out. In our tests on six compounds, our DFT code and VASP differed by 0.01 eV per atom on average in the coupling's effect on the formation energy.", "The hull is built from a list of measured and predicted phases of these elements, in the same method. Most of those were relaxed by a learned potential and then loosely by DFT, which in a few left the potential's cell as it was.", "In our tests the cohesive energies of 22 transition metals missed by 0.4 eV per atom on average, and a compound carries its elements' errors in proportion.", "The states at the Fermi level are averaged over about 0.1 eV.", "A label such as Al1 counts that element's sites, in the structure's order.", "The formation energy is relative to fcc Ca, fcc Au and fcc Al.", "Our list of phases has no other structure of this formula, so none was compared."], "structure": {"cell": {"a": 4.25, "c": 8.749}, "sites": [["Ca", "1a", 0, 0, 0], ["Au", "1b", 0, 0, 0.5], ["Al", "2h", 0.5, 0.5, 0.1465], ["Al", "4i", 0, 0.5, 0.3272]], "relaxed_in": "r²SCAN", "before_relaxation": {"source": "a calculated one from the Alexandria database", "space_group": "P4/mmm", "cell": {"a": 4.283, "c": 8.761}, "sites": [["Ca", "1a", 0, 0, 0], ["Au", "1b", 0, 0, 0.5], ["Al", "2h", 0.5, 0.5, 0.1458], ["Al", "4i", 0, 0.5, 0.3266]]}}, "values": {"formation_energy_eV_per_atom": -0.322, "energy_above_hull_meV_per_atom": 18, "cohesive_energy_eV_per_atom": 3.7, "band_gap_eV": 0.0, "states_at_fermi_level_per_eV_per_atom": 0.15, "unenhanced_sommerfeld_coefficient_mJ_per_K2_per_mol_of_atoms": 0.36, "density_g_per_cm3": 4.19, "volume_Å3_per_atom": 19.75, "magnetic_order": "none", "formation_energy_with_spin_orbit_eV_per_atom": -0.338, "band_gap_with_spin_orbit_eV": 0.0, "states_at_fermi_level_with_spin_orbit_per_eV_per_atom": 0.15, "dimensions_of_bonding": 3, "is_polar": false, "nearest_neighbours_Å": {"Al–Al": 2.56, "Au–Al": 2.61, "Ca–Al": 3.27}, "neighbours": {"Ca": "16 Al (8 at 3.27 and 8 at 3.57 Å)", "Au": "8 Al at 2.61 Å [cube]", "Al1": "5 Al (1 at 2.56 and 4 at 2.65 Å) and 4 Ca at 3.27 Å", "Al2": "2 Au at 2.61 Å, 7 Al (2 at 2.65, 4 at 3.00 and 1 at 3.02 Å) and 2 Ca at 3.57 Å"}, "lowest_mixture_of_other_formulas": [{"formula": "Ca2AuAl7", "space_group": "P4mm", "share_of_atoms": 0.625, "formation_energy_eV_per_atom": -0.399, "structure_is_by_analogy": true}, {"formula": "AuAl2", "space_group": "Fm-3m", "share_of_atoms": 0.188, "formation_energy_eV_per_atom": -0.483, "structure_is_from": "the Materials Project"}, {"formula": "Al", "share_of_atoms": 0.188}], "energy_above_that_mixture_meV_per_atom": 18}, "notes_on_the_results": {"notes": ["No moments survive from a start with parallel spins."]}, "run_times": {"relaxation_and_ground_state": ["The learned potential PET-MAD, first guess at the structure, which DFT may not use (8 atoms): 15 s on 4 vCPUs (AMD EPYC).", "Our DFT code, r²SCAN single point, 4 runs (8 atoms): from 7 s (196 k-points, light settings) to 12 s (196 k-points, spin-polarised, light settings) on 4 vCPUs, summing to 37 s.", "Our DFT code, r²SCAN relaxation (8 atoms, 216 k-points, 6 steps): 12 s on 4 vCPUs (Intel Xeon).", "Our DFT code, r²SCAN relaxation (8 atoms, 512 k-points, 4 steps): 9 s on 16 vCPUs (AMD EPYC).", "Our DFT code, r²SCAN single point with band energies (8 atoms, 294 k-points, bands at 144 k-points): 13 s on 4 vCPUs (AMD EPYC).", "Our DFT code, r²SCAN single point with density of states (8 atoms, 128 k-points, 1,024-point k-mesh for the density of states): 11 s on 4 vCPUs (AMD EPYC).", "Our DFT code, r²SCAN+SOC single point with density of states (8 atoms, 128 k-points, 1,024-point k-mesh for the density of states): 14 s on 16 vCPUs (AMD EPYC).", "Together these used 12 vCPU-minutes."]}}